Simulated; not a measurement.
{"material": "amorphous P₀.₇La₀.₃O₂.₂ on 4H-SiC", "family": "amorphous insulators on GaN and silicon carbide", "design": {"channel": "4H-SiC", "host": "P", "guest": "La", "share": 0.3, "nitrogen": 0}, "what": "one cell of amorphous P₀.₇La₀.₃O₂.₂", "formula": "La10O75P24", "method": "Quenched from the melt with the learned potential PET-MAD, which also gave the vibrations, and relaxed with its cell in r²SCAN (our DFT code). The gap with vibrations is from one snapshot, so its difference from the gap at rest is noisy. A gap is at Γ. It passes over one filled level for every 20 anions, and up to as many empty ones that are spread over fewer than ten atoms. The optical permittivity is from r²SCAN in VASP.", "check_against_measurements": {"summary": "Barriers for holes were compared with 18 photoemission values from three groups, mostly of simple oxides on GaN. A change of insulator within one group's values was 0.63 eV off, against 1.03 eV for predicting no change, but among the metal oxides alone it was hardly better than predicting no change. Barriers for electrons failed the same check (1.6 eV off, no better than no change), and oxynitrides, the interface's own dipole and the other properties are unchecked.", "properties": {"barrier for holes": {"bar": "missed, with an error in a change of 0.63 eV, where 0.5 was allowed and predicting no change gives 1.03", "least_change_taken_as_resolved": "0.65 eV"}}, "failed": {"barrier for electrons": "an error in a change of 1.63 eV, against a bar of 0.50 and 1.60 for predicting no change"}}, "known_limit": "Against 12 measured cases on GaN and SiC, ten of this method's conduction edges were within about 0.8 eV, as often high as low. MgO's was about 3 eV too low, and that of an oxide of Al and Ti 1.5 eV too high. So a change in the barrier for electrons between insulators was no better than predicting none.", "caveats": ["By our own rule, a cell is partly crystallised if its cations' strongest Bragg peak is over half a perfect crystal's. Glassy ones have 0.15 to 0.4 of it, and some lie between.", "The hybrid's gaps of these glasses can miss those of real films by about 2 eV either way. Silica's is 9.9 eV against a measured 8.9 (Afanas'ev and Stesmans, 2000), and MgO's barriers on GaN are 2.3 eV for holes and 0.1 for electrons, against a measured 1.2 and 2.8 (Supardan and colleagues, 2019)."], "quench_ps": 13.8, "partly_crystallised": false, "density_g_cm3": 2.977, "optical_permittivity_zz": 2.364, "gap_ev": {"r2scan": 4.805, "hse06": 6.587, "dielectric_dependent_pbe0": 9.059, "dielectric_dependent_pbe0_with_vibrations": 8.955}, "cations": {"La": {"anions_around": 7.7, "median_bond_angstrom": 2.505}, "P": {"anions_around": 4.0, "median_bond_angstrom": 1.528}}, "largest_force_left_ev_angstrom": 0.047, "structure_from_learned_potential": {"lattice_angstrom": [[12.288, 0.0, 0.0], [0.0, 12.288, 0.0], [0.0, 0.0, 12.288]], "sites_fractional": [["O", 0.107, 0.3591, 0.4818], ["O", 0.3459, 0.623, 0.2415], ["O", 0.859, 0.6514, 0.5316], ["O", 0.9342, 0.9769, 0.9275], ["O", 0.3607, 0.7427, 0.4079], ["O", 0.4958, 0.7502, 0.249], ["O", 0.9698, 0.8807, 0.6773], ["O", 0.9437, 0.2088, 0.7973], ["P", 0.3593, 0.0331, 0.042], ["O", 0.3184, 0.1703, 0.2708], ["P", 0.3276, 0.1113, 0.6549], ["O", 0.509, 0.8407, 0.6221], ["O", 0.2792, 0.0144, 0.1394], ["P", 0.2839, 0.6219, 0.8639], ["P", 0.8497, 0.914, 0.6693], ["O", 0.2565, 0.5263, 0.4013], ["La", 0.6857, 0.7574, 0.5645], ["O", 0.3203, 0.1307, 0.9752], ["O", 0.4345, 0.5935, 0.5677], ["O", 0.0006, 0.1483, 0.6109], ["La", 0.189, 0.4097, 0.0751], ["P", 0.4224, 0.6819, 0.3245], ["P", 0.5985, 0.369, 0.8446], ["O", 0.6287, 0.5465, 0.5135], ["O", 0.5506, 0.569, 0.0044], ["O", 0.402, 0.9855, 0.3001], ["P", 0.7201, 0.5654, 0.7713], ["O", 0.5092, 0.812, 0.9391], ["O", 0.2088, 0.2917, 0.9101], ["O", 0.4742, 0.0434, 0.0745], ["La", 0.8469, 0.0977, 0.4618], ["O", 0.3719, 0.4659, 0.0485], ["O", 0.6357, 0.8801, 0.193], ["O", 0.6605, 0.7755, 0.3692], ["P", 0.5996, 0.1882, 0.4615], ["O", 0.1324, 0.1813, 0.4087], ["La", 0.0527, 0.024, 0.7673], ["O", 0.0628, 0.6634, 0.477], ["O", 0.1724, 0.2183, 0.0912], ["La", 0.2469, 0.6583, 0.5541], ["O", 0.1618, 0.5515, 0.2096], ["O", 0.8577, 0.9755, 0.1192], ["O", 0.3366, 0.9264, 0.9727], ["P", 0.0849, 0.4206, 0.5925], ["P", 0.399, 0.8384, 0.9018], ["La", 0.6894, 0.7294, 0.9886], ["La", 0.7878, 0.4341, 0.5149], ["O", 0.3157, 0.7438, 0.9122], ["O", 0.0989, 0.335, 0.2813], ["O", 0.5518, 0.3131, 0.7366], ["P", 0.3048, 0.0493, 0.2649], ["O", 0.7719, 0.8326, 0.7197], ["P", 0.2601, 0.5281, 0.2776], ["P", 0.0569, 0.2857, 0.3816], ["O", 0.6189, 0.4829, 0.8027], ["O", 0.7714, 0.5949, 0.8786], ["O", 0.8804, 0.1739, 0.0714], ["O", 0.8402, 0.0294, 0.7209], ["O", 0.5419, 0.1917, 0.5799], ["O", 0.205, 0.5712, 0.9394], ["O", 0.9868, 0.4994, 0.5805], ["O", 0.4976, 0.5899, 0.371], ["P", 0.507, 0.5322, 0.4914], ["La", 0.781, 0.1227, 0.8883], ["O", 0.1677, 0.0082, 0.5199], ["O", 0.511, 0.2111, 0.3796], ["O", 0.2979, 0.8309, 0.6238], ["O", 0.8136, 0.9242, 0.5469], ["O", 0.2378, 0.0811, 0.7282], ["O", 0.3153, 0.1884, 0.5625], ["O", 0.1881, 0.4733, 0.6222], ["La", 0.3301, 0.3098, 0.4054], ["P", 0.5401, 0.1892, 0.7057], ["O", 0.9245, 0.5218, 0.3934], ["O", 0.8714, 0.7955, 0.0223], ["O", 0.0053, 0.0244, 0.3873], ["O", 0.6781, 0.6839, 0.1794], ["O", 0.1943, 0.0109, 0.3159], ["O", 0.4196, 0.1649, 0.736], ["O", 0.6941, 0.2669, 0.465], ["P", 0.1204, 0.0489, 0.4184], ["O", 0.3108, 0.4182, 0.2438], ["O", 0.4764, 0.4144, 0.4732], ["P", 0.8127, 0.0984, 0.1391], ["O", 0.7406, 0.9326, 0.9546], ["P", 0.1932, 0.1875, 0.9736], ["O", 0.6195, 0.1185, 0.76], ["O", 0.1259, 0.0971, 0.9285], ["O", 0.7988, 0.1044, 0.2634], ["O", 0.6864, 0.3034, 0.8924], ["O", 0.7873, 0.4978, 0.6943], ["P", 0.9593, 0.6003, 0.4815], ["P", 0.8562, 0.9149, 0.0016], ["P", 0.4563, 0.5024, 0.971], ["P", 0.6298, 0.7704, 0.2508], ["O", 0.6434, 0.0734, 0.4434], ["La", 0.5831, 0.051, 0.2406], ["O", 0.6951, 0.1035, 0.0924], ["O", 0.9391, 0.2672, 0.4052], ["O", 0.399, 0.5608, 0.868], ["O", 0.0445, 0.3366, 0.6784], ["O", 0.3965, 0.8945, 0.788], ["O", 0.3976, 0.008, 0.6179], ["P", 0.4015, 0.8836, 0.6549], ["O", 0.849, 0.2819, 0.6257], ["O", 0.6538, 0.656, 0.7226], ["P", 0.9521, 0.2405, 0.6783], ["O", 0.2565, 0.6424, 0.7488], ["O", 0.4968, 0.3855, 0.9189]]}, "structure_after_r2scan": {"lattice_angstrom": [[12.575, -0.015, 0.379], [-0.015, 12.446, 0.188], [0.379, 0.188, 11.892]], "sites_fractional": [["O", 0.1037, 0.3654, 0.4746], ["O", 0.3703, 0.6049, 0.2386], ["O", 0.8819, 0.6681, 0.5033], ["O", 0.934, 0.9834, 0.9191], ["O", 0.3726, 0.7278, 0.4035], ["O", 0.5169, 0.7322, 0.2451], ["O", 0.9596, 0.8908, 0.6821], ["O", 0.9245, 0.2105, 0.802], ["P", 0.3563, 0.0419, 0.0378], ["O", 0.3238, 0.1661, 0.2779], ["P", 0.334, 0.0834, 0.6515], ["O", 0.5329, 0.8343, 0.6072], ["O", 0.2744, 0.0207, 0.1419], ["P", 0.2859, 0.6347, 0.8743], ["P", 0.8404, 0.9108, 0.6757], ["O", 0.2788, 0.5153, 0.4115], ["La", 0.7044, 0.7348, 0.5697], ["O", 0.3162, 0.136, 0.9673], ["O", 0.4375, 0.5877, 0.5801], ["O", 0.9702, 0.1638, 0.6048], ["La", 0.1889, 0.4142, 0.083], ["P", 0.4388, 0.6649, 0.3226], ["P", 0.591, 0.3621, 0.8443], ["O", 0.6274, 0.5305, 0.5223], ["O", 0.5446, 0.5923, 0.0057], ["O", 0.3881, 0.9767, 0.3035], ["P", 0.7127, 0.5588, 0.7695], ["O", 0.5088, 0.821, 0.9505], ["O", 0.2326, 0.3125, 0.9085], ["O", 0.4666, 0.0551, 0.0716], ["La", 0.8347, 0.0913, 0.4649], ["O", 0.3727, 0.479, 0.0558], ["O", 0.6326, 0.8915, 0.2625], ["O", 0.6754, 0.7233, 0.3696], ["P", 0.6009, 0.1985, 0.4643], ["O", 0.1215, 0.1905, 0.4021], ["La", 0.0498, 0.0362, 0.7506], ["O", 0.0844, 0.6512, 0.4603], ["O", 0.1626, 0.2209, 0.0823], ["La", 0.2551, 0.6523, 0.5576], ["O", 0.1818, 0.5533, 0.2247], ["O", 0.8516, 0.9626, 0.1182], ["O", 0.3416, 0.9382, 0.9653], ["P", 0.0769, 0.4243, 0.5895], ["P", 0.4057, 0.8443, 0.9043], ["La", 0.6942, 0.7343, 0.9514], ["La", 0.7962, 0.4392, 0.4986], ["O", 0.3197, 0.754, 0.9187], ["O", 0.084, 0.3424, 0.267], ["O", 0.5181, 0.3001, 0.7626], ["P", 0.2999, 0.0486, 0.2703], ["O", 0.7717, 0.822, 0.736], ["P", 0.2776, 0.5195, 0.2835], ["P", 0.0492, 0.2953, 0.3777], ["O", 0.6428, 0.4468, 0.7617], ["O", 0.7624, 0.5599, 0.8804], ["O", 0.8677, 0.1604, 0.0634], ["O", 0.818, 0.0265, 0.7153], ["O", 0.534, 0.2081, 0.5839], ["O", 0.2096, 0.5848, 0.96], ["O", 0.9826, 0.502, 0.5737], ["O", 0.5055, 0.5727, 0.3757], ["P", 0.5086, 0.5218, 0.5039], ["La", 0.7657, 0.1196, 0.8896], ["O", 0.1313, 0.0265, 0.5363], ["O", 0.5209, 0.2222, 0.3766], ["O", 0.3265, 0.8192, 0.6146], ["O", 0.8077, 0.9112, 0.5499], ["O", 0.2469, 0.0326, 0.7226], ["O", 0.3145, 0.1641, 0.56], ["O", 0.1758, 0.4726, 0.6246], ["La", 0.3394, 0.3063, 0.4178], ["P", 0.5255, 0.1847, 0.713], ["O", 0.9417, 0.5241, 0.3768], ["O", 0.8766, 0.794, 0.9996], ["O", 0.9969, 0.0358, 0.3832], ["O", 0.6966, 0.7309, 0.1523], ["O", 0.1899, 0.0158, 0.3309], ["O", 0.4099, 0.1425, 0.7382], ["O", 0.6965, 0.272, 0.4654], ["P", 0.1041, 0.062, 0.4225], ["O", 0.3115, 0.4052, 0.2491], ["O", 0.4725, 0.4065, 0.4948], ["P", 0.8059, 0.0827, 0.1407], ["O", 0.7442, 0.9314, 0.9513], ["P", 0.1982, 0.2044, 0.9603], ["O", 0.6093, 0.1178, 0.759], ["O", 0.1322, 0.1332, 0.8937], ["O", 0.7974, 0.0938, 0.268], ["O", 0.6639, 0.2902, 0.9022], ["O", 0.7843, 0.5524, 0.6634], ["P", 0.9758, 0.6026, 0.4625], ["P", 0.8578, 0.9123, 0.9932], ["P", 0.4564, 0.523, 0.975], ["P", 0.6425, 0.77, 0.2589], ["O", 0.6367, 0.0825, 0.4538], ["La", 0.5636, 0.0551, 0.2504], ["O", 0.69, 0.0857, 0.1008], ["O", 0.9332, 0.2784, 0.4112], ["O", 0.3997, 0.5766, 0.8689], ["O", 0.0323, 0.338, 0.6784], ["O", 0.4182, 0.8864, 0.7799], ["O", 0.4178, 0.9972, 0.6034], ["P", 0.4255, 0.8728, 0.6436], ["O", 0.8358, 0.3118, 0.6434], ["O", 0.6342, 0.6508, 0.7583], ["P", 0.9325, 0.2533, 0.6818], ["O", 0.2534, 0.6516, 0.758], ["O", 0.5059, 0.4137, 0.9223]]}, "run_times": ["r²SCAN and HSE06 on the channel's crystal in our DFT code (8 atoms): 8 s on 16 vCPUs (Intel Xeon).", "melt, quench and vibrations of the glass with PET-MAD, 6 runs (109 atoms): 2,513 to 5,210 s each on 4 vCPUs (AMD EPYC).", "r²SCAN relaxation of the glass in our DFT code, 6 runs (109 atoms): 321 to 1,168 s each on 16 vCPUs (AMD EPYC, Intel Xeon).", "levels of the glass in our DFT code, once with HSE06 and twice with dielectric-dependent PBE0, 6 runs (109 atoms): 305 to 1,242 s each on 16 vCPUs (AMD EPYC, Intel Xeon).", "melt and quench of the insulator on the channel with PET-MAD, 10 runs (276 atoms): 651 to 3,178 s each on 16 vCPUs (AMD EPYC, Intel Xeon).", "r²SCAN relaxation of the stack in our DFT code, 10 runs (372 atoms): 273 to 530 s each on 16 vCPUs (AMD EPYC, Intel Xeon)."]}